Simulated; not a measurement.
{"formula": "LiTlMnBr4", "space_group": "I-4", "property": "altermagnetism and spin splitting", "method": {"name": "r²SCAN+U+rVV10 (U = 1.7 eV on Mn)", "program": "dft", "known_error": "Its classing of a given order agreed with a second analysis for all 137 antiferromagnets in our tests, so it is as sure as the calculated order and structure."}, "notes": ["In the calculated order, spins are opposed in all of the Mn–Mn pairs at 6.60 Å and in none at 7.23 Å. The real crystal's pattern can be another.", "The values leave out spin–orbit coupling.", "The remaining notes are on the crystal's structure and ground state.", "In our tests on five chlorides and bromides, the gap in r²SCAN with a U was up to 1.5 eV too narrow.", "With spin–orbit coupling a gap in r²SCAN+U+rVV10 is usually too narrow, so it needn't be nearer the real one than the gap without.", "r²SCAN+U+rVV10 can choose the wrong magnetic order, or give one to a crystal that really has none."], "values": {"is_altermagnet": false, "largest_spin_moment_within_a_sphere_μB": 4.47}, "structure": {"cell": {"a": 7.233, "c": 8.334}, "sites": [["Li", "2a", 0, 0, 0], ["Tl", "2b", 0, 0, 0.5], ["Mn", "2c", 0, 0.5, 0.25], ["Br", "8g", 0.1904, 0.2227, 0.1586]], "relaxed_in": "r²SCAN+U+rVV10 (U = 1.7 eV on Mn)", "starting_structure": "a calculated one from the Alexandria database"}, "ground_state": {"method": "r²SCAN+U+rVV10", "program": "dft", "energy_above_hull_meV_per_atom": 89, "magnetic_order": "antiferromagnetic"}, "notes_on_the_results": {"notes": ["It isn't an altermagnet, since a translation takes one spin's atoms to the other's, which makes the two spins' bands the same at every k-point. None of the orders that were searched is one."]}}